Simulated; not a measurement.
{"formula": "LuCr4Al8", "space_group": "I4/mmm", "property": "surface energy and work function", "of": {"face": "(1 1 0)", "termination": "half a plane of Cr, with 2 Al at 0.97 Å beneath it as cut"}, "method": {"name": "r²SCAN on a slab", "program": "dft", "known_error": "In our r²SCAN tests on four faces of Fe and Ni, work functions were 0.25 to 1.0 eV too low, and Fe's mean surface energy matched measurement; other magnets' are untested."}, "notes": ["The slab was started in the crystal's magnetic order, and no other was tried at the face.", "The surface stress is rough: in our test on one face of a metal, it went from 0.8 to 1.9 N/m with the mesh and the thickness.", "The moments are sizes, for each element's outermost atoms, however deep those lie. Each is within a sphere whose radius is about 0.4 of its atom's shortest bond, so a change in that bond at the face changes the value by that alone.", "The cut leaves half of one plane on each side, and a face that ends in a whole plane can have very different values.", "The cut breaks 30.5 Al–Al (2.73 to 3.23 Å), 24.4 Cr–Al (2.60 to 2.73 Å) and 6.1 Lu–Cr (3.42 Å) bonds per nm², for the two new faces together.", "The slab is bare and stoichiometric. A learned potential (PET-OMat) chose its cut and starting positions, from which r²SCAN relaxed it. A reconstruction may have been missed, and no other thickness was tried.", "The remaining notes are on the crystal's structure and ground state.", "r²SCAN puts the magnetic metals Cr, Fe and Co too low in energy beside many of their compounds, so one that has been made can seem unstable, most of all where that element is among its competing phases.", "r²SCAN can give a metal moments that are too large, or that the real one lacks, and can choose the wrong order."], "structure": {"cell": {"a": 8.958, "c": 5.175}, "sites": [["Lu", "2a", 0, 0, 0], ["Cr", "8f", 0.25, 0.25, 0.25], ["Al", "8i", 0.3475, 0, 0], ["Al", "8j", 0.2759, 0.5, 0]], "relaxed_in": "r²SCAN", "starting_structure": "a calculated one from the Materials Project", "slab": {"atoms": 52, "thickness_A": 12.7, "surface_cell": {"a": 5.17, "b": 12.67, "gamma": 90.0}}}, "values": {"surface_energy_J_per_m2": 1.78, "work_function_eV": 4.3, "tensile_surface_stress_averaged_over_directions_N_per_m": 1.4, "outer_atoms_move_out_from_slab_middle_A": {"Cr": -0.1}, "moment_within_spheres_of_topmost_atoms_μB": {"Cr": 3.39}, "their_moment_within_spheres_in_the_crystal_μB": {"Cr": 2.84}}, "ground_state": {"method": "r²SCAN", "program": "dft", "energy_above_hull_meV_per_atom": 8, "magnetic_order": "antiferromagnetic"}, "notes_on_the_results": {"notes": ["Another cut of this face gives 1.77 J/m², as the mean of its two sides."]}, "run_times": {"this_property": ["The learned potential PET-OMat, first guess at the structure, which DFT may not use (26 atoms): 9 s on 4 vCPUs (AMD EPYC).", "The learned potential PET-OMat, screening and relaxations of candidate slabs, 4 runs: from 40 s (at most 96 atoms, 1 face) to 3.9 min (at most 173 atoms, 6 faces) on 16 vCPUs, summing to 8.2 min.", "r²SCAN relaxation in a fixed cell, 5 runs (spin-polarised, cell with vacuum): from 67 s (52 atoms, 21 k-points, 6 steps) to 4.8 min (78 atoms, 20 k-points, 5 steps) on 16 vCPUs (AMD EPYC), summing to 13 min.", "r²SCAN single point, 8 runs (spin-polarised): from 61 s (26 atoms, 616 k-points) to 5.2 min (78 atoms, 42 k-points, cell with vacuum) on 16 vCPUs (AMD EPYC), summing to 20 min.", "Together these used 11 vCPU-hours.", "These runs were for 5 cuts of its faces together."]}}